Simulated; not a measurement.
{"formula": "N2H9InP2O8", "space_group": "Fdd2", "property": "Seebeck coefficient against doping and temperature", "of": {"carriers": "electrons"}, "method": {"name": "Boltzmann equation at a constant relaxation time, on r²SCAN's bands with spin–orbit coupling", "program": "The DFT code and BoltzTraP2 26.3.1", "known_error": "In our only tests with gaps over 1 eV in r²SCAN, on three oxides and TiCoSb, whose gaps reach 2.2 eV, it fell short of all 14 measured coefficients, typically by a third. Our checks add no k-points between the lines that a note describes, so a value can occasionally be off by several times what they show, above all where many bands cross near an edge, as in a supercell."}, "notes": ["Each mass is that of one parabolic band with as many electrons and the same conductivity or Seebeck coefficient.", "The values without an axis are for grains of all orientations side by side.", "While one sign of carrier conducts, the coefficient depends on how the relaxation time changes with energy, and not on its length. The second set of values has scattering in proportion to the density of states, which in doped crystals missed measurements by more, nearly always falling short, and sometimes had the wrong sign.", "The highest power factor is sought among the dopings of 10¹⁷ to 10²¹ per cm³ that give the coefficient the carriers' own sign, and leave the Fermi level within 0.5 eV of the gap.", "Doping only moves the Fermi level in the static crystal's bands, which is crude at 10²¹ per cm³. Phonon drag and polarons are left out, and whether the crystal can be so doped or so heated isn't calculated.", "The remaining notes are on the crystal's structure and ground state.", "The gap in r²SCAN is typically 20 to 30% too narrow, by our tests."], "values": {"net_doping_per_cm3": [1e+18, 1e+19, 1e+20, 1e+21], "seebeck_coefficient_microvolt_per_K": {"300 K": [-394, -204, -64, null], "600 K": [-484, -289, -118, null], "900 K": [-538, -341, -159, null]}, "seebeck_coefficient_with_scattering_by_density_of_states_microvolt_per_K": {"300 K": [-350, -164, -41, null], "600 K": [-437, -244, -82, null], "900 K": [-488, -293, -116, null]}, "seebeck_coefficient_by_axis_microvolt_per_K": {"a": {"300 K": [-394, -204, -64, null], "600 K": [-484, -289, -118, null], "900 K": [-538, -341, -159, null]}, "b": {"300 K": [-394, null, -63, null], "600 K": [-484, -288, -117, null], "900 K": [-537, -340, -158, null]}, "c": {"300 K": [-395, -204, -64, null], "600 K": [-485, -289, -118, null], "900 K": [-538, -342, -159, null]}}, "conductivity_over_relaxation_time_1e18_per_ohm_m_s": {"300 K": [0.06, 0.6, 5.7, null], "600 K": [0.058, 0.58, 5.6, null], "900 K": [0.057, 0.57, 5.5, null]}, "conductivity_over_relaxation_time_by_axis_1e18_per_ohm_m_s": {"a": {"300 K": [0.059, 0.59, 5.6, null], "600 K": [0.058, 0.57, 5.6, null], "900 K": [0.056, 0.56, 5.4, null]}, "b": {"300 K": [0.056, null, 5.3, null], "600 K": [0.054, 0.54, 5.2, null], "900 K": [0.053, 0.52, 5.1, null]}, "c": {"300 K": [0.065, 0.65, 6.2, null], "600 K": [0.063, 0.63, 6.1, null], "900 K": [0.062, 0.62, 6.0, null]}}, "fermi_level_above_the_conduction_band_bottom_eV": {"300 K": [-0.05, 0.02, 0.16, null], "600 K": [-0.16, -0.04, 0.15, null], "900 K": [-0.29, -0.11, 0.12, null]}, "conductivity_mass_in_electron_masses": {"300 K": [0.47, 0.47, 0.49, null], "600 K": [0.48, 0.48, 0.5, null], "900 K": [0.5, 0.5, 0.51, null]}, "seebeck_mass_in_electron_masses": {"300 K": [0.46, 0.46, 0.47, null], "600 K": [0.47, 0.47, 0.47, null], "900 K": [0.47, 0.47, 0.48, null]}, "highest_power_factor_over_relaxation_time_1e10_W_per_m_K2_s": {"300 K": 2.8, "600 K": 7.8, "900 K": 14}, "doping_at_that_power_factor_per_cm3": {"300 K": 3e+19, "600 K": 8e+19, "900 K": 1e+20}, "seebeck_coefficient_at_that_power_factor_microvolt_per_K": {"300 K": -132, "600 K": -132, "900 K": -135}, "gap_of_these_bands_eV": 4.78}, "structure": {"cell": {"a": 9.055, "b": 17.662, "c": 9.842}, "sites": [["N", "16b", 0.0759, 0.101, 0], ["H", "8a", 0, 0, 0.7196], ["H", "16b", 0.0233, 0.3743, 0.5242], ["H", "16b", 0.0739, 0.0763, 0.905], ["H", "16b", 0.1606, 0.1395, -0.0059], ["H", "16b", 0.1474, 0.3107, 0.3232], ["In", "8a", 0, 0, 0.3567], ["P", "16b", 0.0339, 0.2989, 0.8758], ["O", "16b", 0.019, 0.1218, 0.3393], ["O", "16b", 0.0775, 0.2522, 0.751], ["O", "16b", 0.0806, 0.0538, 0.7248], ["O", "16b", 0.0905, 0.247, 0.4444]], "relaxed_in": "r²SCAN", "starting_structure": "a calculated one from the Materials Project"}, "ground_state": {"method": "r²SCAN", "program": "dft", "energy_above_hull_meV_per_atom": 0, "magnetic_order": "none"}, "notes_on_the_results": {"notes": ["The bands have a gap of 4.78 eV, against a gap of 4.78 eV without spin–orbit coupling.", "Within 0.3 eV of their bottom, the conduction bands have minima at Γ (one valley).", "The sums count the calculated bands' states within 1.2 eV of the band edges, with BoltzTraP2's limit on the Fermi function's argument (fd._FD_XMAX) set to 60. For the second set, our script finds the mean squared velocity at each energy in bins of 0.005 meV, on up to eight randomly shifted k-meshes.", "BoltzTraP2 interpolated the bands from 195 k-points that symmetry leaves distinct, and misses further points near the edges by about 1 meV. The crystal's lattice planes lie up to 8.8 Å apart, so each k-point near a band edge was put on a line of 12 across the zone, at right angles to those planes. As a check, the sums were repeated with lines of half as many, and with a Fourier series that is smoother from one line to the next, each time with other random shifts. That changes the given tables of Seebeck coefficients and conductivities by 4% or less, with a coefficient's size taken as at least 86 μV/K and at most 500. Any that it changes by over 5%, or doesn't give, is null, as is an axis's coefficient wherever its conductivity is. So is any mass or power factor that rests on one, or itself changes by over 10%, or whose best doping isn't settled.", "A Seebeck coefficient is also null where the Fermi level would lie over 0.5 eV beyond the gap, which wasn't calculated."]}, "run_times": {"this_property": ["r²SCAN+SOC single point with band energies, 3 runs (44 atoms, 32 k-points): from 42 s (bands at 4 k-points) to 2.3 min (bands at 30 k-points) on 16 vCPUs (Intel Xeon), summing to 4.5 min.", "r²SCAN+SOC single point with band energies (44 atoms, 32 k-points, bands at 146 k-points): 5.8 min on 16 vCPUs (Intel Xeon).", "BoltzTraP2, band interpolation and Boltzmann transport, 3 runs (44 atoms, 28 bands): from 17 s (195 irreducible k-points) to 20 s (112 irreducible k-points) on 4 vCPUs (AMD EPYC), summing to 57 s.", "BoltzTraP2, band interpolation and search for valleys (44 atoms, 28 bands, 55 irreducible k-points): 3 s on 4 vCPUs (Intel Xeon).", "Together these used 2.8 vCPU-hours."]}}